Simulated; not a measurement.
{"formula": "OsTe2", "space_group": "Pnnm", "property": "point defect", "of": {"defect": "O on Te's site"}, "method": {"name": "HSE06 supercell at one k-point, with the atoms held where r²SCAN left them after a search in PBEsol, and corrected for its size", "program": "VASP 6.6.1, with our DFT code for the band gap and the permittivities, and pydefect 0.10.1 for the correction"}, "notes": ["Charges from +4 to −4 were calculated, in a supercell of 48 atoms whose images lie 10.6 Å apart. There, at one mean-value k-point, away from Γ, VASP relaxed 36 defect structures with PBEsol, and then, with r²SCAN, the best at each charge that the defect held. A relaxation stops, often at its first step in the second functional, once it is predicted to gain under 4 meV more in the first or 8 meV in the second, and that gain is counted. One that runs out of steps may have up to 50 meV left. The size correction (after Kumagai and Oba) uses a static permittivity of 18 to 27 by axis.", "An electron that might trap itself beside it wasn't sought. Only the nearest neighbours are listed, so longer bonds may be left out."], "caution": "Some of these results are doubtful; see the notes after them.", "structure": {"cell": {"a": 5.32, "b": 6.436, "c": 4.072}, "sites": [["Os", "2a", 0, 0, 0], ["Te", "4g", 0.2224, 0.367, 0]], "relaxed_in": "r²SCAN", "starting_structure": "a calculated one from the Materials Cloud three-dimensional crystals database, as copied in the data set Massive Atomic Diversity"}, "values": {"host_band_gap_eV": 1.12, "stable_charges": [0, -1], "transition_levels": [{"charges": "0/-1", "above_valence_band_eV": 1.08, "below_conduction_band_eV": 0.04}]}, "ground_state": {"method": "r²SCAN", "program": "our DFT code", "energy_above_hull_meV_per_atom": 0, "magnetic_order": "none"}, "notes_on_the_results": {"notes": ["VASP then ran HSE06 on seven of the defect's structures and on the perfect cell, with the atoms held. Those are the states that were stable in r²SCAN or might become so, and the hybrid hasn't tested any other charge. The valence-band top is the perfect cell's highest level, moved by r²SCAN's step from its k-point to the true top, and the gap of 1.1 eV is HSE06's by our DFT code. These values leave out spin–orbit coupling, which narrows the ground state's gap by 0.03 eV.", "As the Fermi level rises through the gap, the defect's charge goes from 0 to −1. (0/−1) lies 1.08 eV above the valence-band top and 0.04 eV below the conduction-band bottom. No positive state was found to be stable in the gap (though the crossing (+1/0) lies only 0.43 eV inside the valence band).", "Counting from the valence-band top, the study from r²SCAN's energies, in the same gap, has (+2/0) at 0.03 eV; (0/−1) at 0.94 eV.", "At a charge of 0, it has 1 Te at 2.09 Å and 1 Os at 2.31 Å, where Te had 3 Os at 2.65 Å and 1 Te at 2.92 Å (of which 2 Os are now 3.15 to 3.19 Å away), and lies 0.7 Å off the site. At a charge of −1, with one unpaired electron and 43% of the atoms' spin on one O, it has 2 Os at 2.21 Å and 1 Te at 3.08 Å, where Te had 3 Os at 2.65 Å and 1 Te at 2.92 Å (of which 1 Os is now 3.20 Å away), and lies 0.6 Å off the site.", "In r²SCAN another spin lay about as low at a charge of +2. The hybrid wasn't run with that spin, so such a charge may be more stable than it seems here.", "The level (0/−1) lies so near the conduction-band bottom that the charge −1 may not be stable.", "The remaining notes are on the crystal's structure and ground state.", "Without spin–orbit coupling, a narrow gap in r²SCAN of a compound of Sb, Te, Hg or Tl can be too wide as well as too narrow."], "on_the_method": {"known_error": "This sort of defect wasn't checked systematically, but donors' levels deeper than 0.1 eV were 0.3 eV from measured ones on average, and anion vacancies' 0.5 eV."}}, "run_times": {"this_property": ["Our DFT code, r²SCAN single point (6 atoms, 72 k-points): 5 s on 4 vCPUs (AMD EPYC).", "Our DFT code, HSE06 single point with band energies (6 atoms, 128 k-points, bands at 6 k-points): 76 s on 16 vCPUs (Intel Xeon).", "Our DFT code, HSE06 single point (6 atoms, 128 k-points): 75 s on 16 vCPUs (Intel Xeon).", "Our DFT code, r²SCAN single point with band energies (6 atoms, 180 k-points, bands at 4 k-points): 7 s on 4 vCPUs (AMD EPYC).", "Our DFT code, r²SCAN DFPT Γ-point phonons, permittivity and Born charges with their ground state (6 atoms, 160 k-points, further k-points of its own for the field's response): 35 s on 16 vCPUs (AMD EPYC).", "pydefect, finite-size charge corrections, 49 runs: 2 to 4 s each on 4 vCPUs, summing to 2.3 min.", "Its runs, timed or not, include those on the perfect crystal, and the semilocal search for the defect's structures."]}}